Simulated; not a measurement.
{"formula": "Ag2HgCl6", "space_group": "P2_1/c", "property": "electric field gradients and quadrupole couplings", "method": {"name": "r²SCAN+rVV10", "program": "dft", "known_error": "These runs use the DFT code's usual PAW data, as the ground state did."}, "notes": ["The gradients are for atoms at rest. Vzz is the tensor's principal value of largest size. A coupling is the size of eQVzz/h, for the isotope's tabulated quadrupole moment Q (Stone, IAEA, INDC(NDS)-0833, 2021). A site's number counts its element's sites in the structure's order.", "Spin–orbit coupling is left out, which can move the gradients at and beside Hg. In our tests it moved some heavy elements' by next to nothing, and Bi's in Bi₂Se₃ by over half.", "We haven't compared a gradient at Hg with measurement, so the known error doesn't cover it.", "The gradients are those of the magnetic state, whose order, uneven filling of the orbitals or slight distortion can give a site a gradient or an asymmetry that the structure's symmetry forbids. Where it makes a site's atoms differ, the largest is given. An NQR line leaves out the hyperfine field of that order, which would split it.", "The remaining notes are on the crystal's structure and ground state.", "r²SCAN+rVV10 can choose the wrong magnetic order, or give one to a crystal that really has none."], "caution": "The crystal's structure or ground state is in some doubt; see the notes after the results.", "values": {"sites": {"Ag": {"Vzz_1e21_V_per_m2": -6.93, "asymmetry": 0.12}, "Hg": {"Vzz_1e21_V_per_m2": 31.5, "asymmetry": 0.22, "Vzz_axis": "at 89° to its shortest bond (to Cl)", "isotope": "201Hg", "quadrupole_coupling_size_MHz": 295, "highest_NQR_line_MHz": 149}, "Cl1": {"Vzz_1e21_V_per_m2": -15.4, "asymmetry": 0.52, "isotope": "35Cl", "quadrupole_coupling_size_MHz": 30.3, "highest_NQR_line_MHz": 15.8}, "Cl2": {"Vzz_1e21_V_per_m2": -11.6, "asymmetry": 0.58, "isotope": "35Cl", "quadrupole_coupling_size_MHz": 22.8, "highest_NQR_line_MHz": 12.0}, "Cl3": {"Vzz_1e21_V_per_m2": 22.7, "asymmetry": 0.53, "isotope": "35Cl", "quadrupole_coupling_size_MHz": 44.8, "highest_NQR_line_MHz": 23.4}}}, "structure": {"cell": {"a": 6.49, "b": 5.874, "c": 12.686, "beta": 114.82}, "sites": [["Ag", "4e", 0.3314, -0.008, 0.8271], ["Hg", "2a", 0, 0, 0], ["Cl", "4e", 0.04, 0.2449, 0.8392], ["Cl", "4e", 0.315, 0.7449, 0.4845], ["Cl", "4e", 0.3762, 0.2612, 0.1821]], "relaxed_in": "r²SCAN+rVV10", "starting_structure": "a calculated one from the Alexandria database"}, "ground_state": {"method": "r²SCAN+rVV10", "program": "dft", "energy_above_hull_meV_per_atom": 25, "magnetic_order": "antiferromagnetic"}, "notes_on_the_results": {"notes": ["The remaining notes are on the crystal's structure and ground state.", "The crystal's strongest bonds, judged by their lengths, formed layers before its relaxation, and now form a three-dimensional network.", "The ground state's band edges weren't searched for again with spin–orbit coupling, so its gap with that may be too wide.", "In r²SCAN+rVV10, a gap as narrow as this crystal's is often half the real one, or less."]}, "run_times": {"this_property": ["r²SCAN+rVV10 single point with electric field gradients (36 atoms, 112 k-points, spin-polarised): 3.1 min on 16 vCPUs (Intel Xeon)."]}}